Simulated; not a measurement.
{"formula": "Y2MgCo2", "space_group": "Immm", "property": "magnetic ground state among collinear orders", "method": {"name": "r²SCAN", "program": "dft", "known_error": "On metals of V to Ni other than oxides and halides in our tests, it told rightly whether a magnet has a net moment or is an antiferromagnet in 82 of 96, made strong magnets' net moments 14% too large on average, and gave moments to 13 of 22 that have no magnetic order. Its competing phases and elements may have used any of our builds. Put on one zero, their energies agreed within 0.13 meV per atom in nine of ten, but about one magnetic run in fifty ended in another state."}, "notes": ["The moments are spins alone, and a site's is that within a sphere whose radius is about 0.4 of its atom's shortest bond.", "r²SCAN puts the magnetic metals Cr, Fe and Co too low in energy beside many of their compounds, so one that has been made can seem unstable, most of all where that element is among its competing phases.", "Plain r²SCAN's moments in the antiferromagnetic metals that we tested were about right where the measured ones are large, but 1 to 2 μB too high where those are about 2 μB or less. Plain r²SCAN also gives moments, small or large, to many metals that have no magnetic order."], "caution": "Some of these results are doubtful; see the notes after them.", "values": {"magnetic_order": "antiferromagnetic", "kind_of_order_is_decided_in_this_method": true, "net_moment_μB_per_formula_unit": 0.0, "site_moments_μB": {"Co": [1.29, -1.29]}, "list_of_orders": [{"order": "the ground state's order (spins opposed in none of the Co–Co pairs at 2.20 Å, all at 3.65 Å, all at 4.23 Å and 2/3 at 4.77 Å)", "energy_meV_per_magnetic_atom": -45}, {"order": "spins opposed in none of the Co–Co pairs at 2.20 Å, none at 3.65 Å, all at 4.23 Å and 2/3 at 4.77 Å", "energy_meV_per_magnetic_atom": -34}, {"order": "spins opposed in none of the Co–Co pairs at 2.20 Å, none at 3.65 Å, half at 4.23 Å and 2/3 at 4.77 Å", "energy_meV_per_magnetic_atom": -32}, {"order": "spins opposed in none of the Co–Co pairs at 2.20 Å, none at 3.65 Å, none at 4.23 Å and 2/3 at 4.77 Å (1.6 μB on Co)", "energy_meV_per_magnetic_atom": -18.8}, {"order": "parallel spins", "energy_meV_per_magnetic_atom": 0}, {"order": "spins opposed in all of the Co–Co pairs at 2.20 Å, none at 3.65 Å, none at 4.23 Å and 2/3 at 4.77 Å (0.5 μB on Co)", "energy_meV_per_magnetic_atom": 95}]}, "structure": {"cell": {"a": 4.242, "b": 5.686, "c": 8.379}, "sites": [["Y", "4i", 0, 0, 0.2942], ["Mg", "2b", 0, 0.5, 0.5], ["Co", "4g", 0, 0.3048, 0]], "relaxed_in": "r²SCAN", "starting_structure": "a calculated one from the Open Quantum Materials Database"}, "ground_state": {"method": "r²SCAN", "program": "dft", "energy_above_hull_meV_per_atom": 66}, "notes_on_the_results": {"notes": ["By their coarse meshes of k-points, the list's energies can be several meV off.", "Another structure of this formula, one built by analogy with a form of Y₂Co₂Cd, in space group Cmmm, lies 62 meV per atom below the crystal.", "Spins are parallel out to 2.22 Å, and opposed in all of the Co–Co pairs at 3.47 Å and in all at 4.24 Å. The spins form (110) layers 1.3 to 2.1 Å apart, two up and two down.", "This is the lowest state found from 12 collinear starts. The list's distances and energies, per Co, are from rougher runs with fewer k-points, on the structure relaxed from parallel spins. With the two compared states relaxed and with the full k-points, this state lies 61 meV per Co below parallel spins. The list leaves out further states, from +16.0 up.", "In its magnetic order, a distortion strains the crystal by up to 0.8%, which is averaged out in the structure that is given."]}}